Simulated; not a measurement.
{"step": "Cu(P(CH3)3)(Cp)* + H* → Cu(P(CH3)3)* + CpH*", "abbreviations": {"CpH": "cyclopentadiene, C5H6", "Cp": "cyclopentadienyl, C5H5"}, "face": "θ-CuAl₂(101)", "about": "Part of a network of reactions for the thermal atomic layer deposition of CuAl2 on itself. The slab was cut from the crystal at rev-vdW-DF2's lattice (a = 6.044, c = 4.870 Å), and is 6.3 Å thick, with its lowest 42% of atoms held and Al and Cu outermost. In rev-vdW-DF2 its surface energy is 20% above that of the lowest face that was tried, (001), at chemical potentials midway between those of the film's equilibria with its two neighbouring solids. In rev-vdW-DF2's tests of this slab with Cl, CO and an adatom, a finer k-mesh than the energies' moved an energy of adsorption by up to 0.03 eV (2.5%), a wider cell (where the site was the same) by 0.01 eV (1.1%), and more held layers by 0.11 eV (10.4%), where the percentages are of those energies' mean size. By rev-vdW-DF2's static energies this ending would take up more Al even at the film's Al-poor limit, so a lone fragment here binds to a face that would probably be partly covered. The film is taken to be this form of the crystal, though it may grow in another, or be amorphous.", "method": "Plane-wave PAW DFT in our DFT code. rev-vdW-DF2 made the structures and vibrations, from starts that learned potentials proposed, and r²SCAN+rVV10, optB88-vdW and RPBE are single points on those structures. optB88-vdW is close kin to rev-vdW-DF2, so their agreement shows little, and RPBE has no dispersion, so it binds large fragments too weakly. A star marks what is adsorbed. Each fragment is alone in its cell on a clean face, where a film that grows is crowded and rough. Energies are electronic, with no zero-point energy unless they say so. The slab is Al64Cu32, with its lowest 40 atoms held, in a cell of 1.88 nm² by 25 Å, with a dipole correction. Its k-mesh is 2×2 shifted for structures and 2×2 shifted for energies, which are extrapolated from a Gaussian smearing of 0.2 eV. Each energy had a search for lower electronic states. rev-vdW-DF2's also tested for a magnet, and the other methods have spin only where it found one. Wavenumbers are with the slab held still, so by the reduced mass the stretch of a bond to one of its atoms is too low, by up to about half where that atom is much the lighter. Reactants and products are each at their lowest found, and apart, from runs that aren't among those timed here. For a metal complex that any cycle doses, a whole silane, H2, O2, O3 and N2O, that is only among the forms in which it lands from the gas. Atoms count as bonded within 1.22 times the sum of their covalent radii plus 0.1 Å, and hollows of different stacking aren't told apart.", "search": "The learned potential PET-MAD began 64 scans, and refined the lowest. Another learned potential climbed from 32 copies of the lowest tops. A second search began from a low pose of Cu(P(CH3)3)(Cp)* that DFT had relaxed. DFT tried 3 of the lowest paths, and a lower one may exist. Moves between sites and conformers are taken to be faster than the step. One calculator jumped between all these structures, which is the likely cause of any warning on its trajectory's energy.", "known_errors": ["Against 15 barriers of small molecules on Ru, Rh, Ir and NiAl, derived from measurements (three are those of functionals that match molecular beams, one of them RPBE), the mean absolute error was 0.41 eV (46% of the mean size) in rev-vdW-DF2, 0.50 (55%) in r²SCAN+rVV10, 0.35 (39%) in optB88-vdW and 0.16 (18%) in RPBE. On average rev-vdW-DF2 put the 7 from the gas 0.56 eV (77%) too low, the 5 splittings on the surface 0.29 eV (31%) too low and the 3 recombinations 0.28 eV (22%) too high. In rev-vdW-DF2, 29 differences between them of over 0.2 eV (0.87 on average) were 58% off, and 86% had the right sign. So rev-vdW-DF2 missed our pass mark (0.2 eV and 25%, with differences under 50% off and 85% right in sign). RPBE met it. Trends between faces are barely tested. No measured case had a halogen, a precursor or a large ligand, or was on Mo or a silicide.", "In all 26 whole reactions that were checked against tabulated enthalpies (of metal halides, carbonyls and RuO₄), all four methods put the way from the gaseous precursor to the film too far uphill, by a mean 1.6 to 1.9 eV a molecule (47% to 57% of the mean size). Their spread doesn't show this error, and how it's shared among the steps is unknown.", "A random 162 steps were searched again on PET-MAD alone, about three times as hard and from another seed. In rev-vdW-DF2 its top was over 0.1 eV lower (about 14% of a typical barrier) in 24, and that much higher in 11. Only 10 of the lower ones were converged saddles that lead to the products, and those were at most 0.5 eV lower.", "As a test of the program alone, VASP made r²SCAN+rVV10 single points on the same structures for 1099 steps of smaller fragments without spin. Its barriers differed from our DFT code's by a mean 0.004 eV (0.6% of their mean size), and by at most 0.03."], "outcome": "On the lowest proposed path DFT couldn't converge this step's saddle, so the barrier is only an estimate, which may be too high or too low. The top is no stationary point: DFT relaxed it with its reacting coordinates held where PET-MAD's path was highest, and with springs on any other bond within the adsorbate that was about to part. Its distances from the slab were held too, as a first relaxation slid away from that point or was otherwise unsound. ", "reaction_energy_eV": {"rev-vdW-DF2": -0.58, "r²SCAN+rVV10": -0.69, "optB88-vdW": -0.46, "RPBE": -0.42, "range": "0.27 eV, 50% of their mean size (0.23 eV without RPBE)", "signs": "agree"}, "in_rev-vdW-DF2": {"apart": {"Cu(P(CH3)3)(Cp)*": "Cu to 2 Al and 1 Cu; C to 1 Al", "H*": "H to 1 Al and 1 Cu", "Cu(P(CH3)3)*": "Cu to 5 Al and 1 Cu", "CpH*": "C to 1 Cu (×2); C to 1 Al (×2)"}, "at_the_top": {"bonds_to_the_slab_Å": {"Cu1–Al(s)": [2.36, 2.48], "Cu1–Cu(s)": [2.47], "C23–Al(s)": [2.1], "H25–Al(s)": [1.73], "H25–Cu(s)": [1.85]}, "own_bonds_Å": {"Cu1–P6": 2.23, "C2–P6": 1.83, "P6–C7": 1.83, "P6–C11": 1.84, "C15–C17": 1.39, "C17–C19": 1.44, "C19–C21": 1.39, "C15–C23": 1.46, "C21–C23": 1.45}, "bader_charge_e": -1.51, "bader_charges_e": {"Cu1": -0.39, "C2": -0.55, "P6": 1.54, "C7": -0.53, "C11": -0.51, "C15": -0.11, "C17": -0.06, "C19": -0.07, "C21": -0.09, "C23": -0.49}, "work_function_eV": {"clean": 4.58, "with_it": 3.81}, "d_band_centre_of_the_bonded_atoms_when_clean_eV": -3.3, "largest_move_of_a_slab_atom_Å": 0.45, "wavenumbers_cm-1": "8 29 35 40 48 66 79 87 94 128 138 147 161 188 208 218 223 244 254 282 334 491 581 609 645 646 688 704 715 716 771 772 811 814 821 825 836 856 931 932 937 965 984 1032 1060 1099 1222 1261 1269 1286 1289 1320 1357 1388 1389 1395 1405 1407 1415 1422 1459 2925 2938 2948 3007 3017 3020 3027 3028 3038 3043 3088 3109 3124 3134", "structure_Å": "Cu1 0.00 0.00 1.31; C2 -1.24 -2.81 2.86; H3 -0.84 -3.37 2.00; H4 -1.20 -3.46 3.76; H5 -2.28 -2.55 2.65; P6 -0.26 -1.29 3.11; C7 1.34 -1.93 3.74; H8 1.83 -2.53 2.95; H9 2.00 -1.09 4.00; H10 1.19 -2.56 4.63; C11 -1.02 -0.58 4.63; H12 -1.09 -1.35 5.41; H13 -2.03 -0.22 4.39; H14 -0.43 0.26 5.00; C15 -1.12 4.13 2.10; H16 -1.98 4.75 1.85; C17 -1.17 2.86 2.66; H18 -2.07 2.27 2.84; C19 0.17 2.49 3.01; H20 0.47 1.56 3.49; C21 1.04 3.49 2.63; H22 2.12 3.50 2.78; C23 0.27 4.55 2.01; H24 0.56 5.60 2.09; H25 -3.37 1.41 1.08; Al(s) -1.22 0.20 -0.84; Cu(s) 0.88 1.56 -0.38; Al(s) 1.74 -0.76 -0.08; Al(s) 0.68 4.11 0.00; Cu(s) -3.71 0.07 -0.15; Al(s) -3.79 2.60 -0.10"}}, "notes": ["Whatever has over nine atoms other than H is in a wider cell than the rest. Each energy is taken against its own cell's clean slab."], "run_times": ["a search for a fragment's poses with the learned potential PET-MAD (120 atoms): 1,243 s on 16 vCPUs (Intel Xeon).", "a search for a step's saddles with the learned potential PET-MAD, 2 runs (121 atoms): 5,771 to 7,313 s each on 16 vCPUs (AMD EPYC, Intel Xeon).", "rev-vdW-DF2 search for a saddle and its ends in our DFT code, with the learned potential PET-MAD choosing the steps, 4 runs (121 atoms): 630 to 15,334 s each on 16 vCPUs (Intel Xeon).", "rev-vdW-DF2 relaxation of a slab in our DFT code (96 atoms): 142 s on 16 vCPUs (Intel Xeon).", "rev-vdW-DF2 single point on a slab in our DFT code, with a search for lower electronic states, 3 runs (96 to 121 atoms): 40 to 200 s each on 16 vCPUs (AMD EPYC, Intel Xeon).", "r²SCAN+rVV10 single point on a slab in our DFT code, with a search for lower electronic states, 2 runs (96 to 121 atoms): 136 to 194 s each on 16 vCPUs (Intel Xeon).", "optB88-vdW single point on a slab in our DFT code, with a search for lower electronic states, 2 runs (96 to 121 atoms): 31 to 139 s each on 16 vCPUs (AMD EPYC, Intel Xeon).", "RPBE single point on a slab in our DFT code, with a search for lower electronic states, 2 runs (96 to 121 atoms): 27 to 33 s each on 16 vCPUs (AMD EPYC).", "searches for saddles and their ends with a learned potential, and not DFT (121 atoms): 12 s on one shared H100.", "rev-vdW-DF2 relaxation of a held top in our DFT code, with the learned potential PET-MAD choosing the steps (121 atoms): 90 s on 16 vCPUs (AMD EPYC).", "rev-vdW-DF2 force constants of an adsorbate by finite differences in our DFT code, 5 runs (121 atoms): 642 to 1,044 s each on 16 vCPUs (AMD EPYC, Intel Xeon)."]}